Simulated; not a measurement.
{"material": "amorphous SiO₂/largely crystalline HfO₂ with an oxide layer of Ca, at 3.6×10¹⁴ cations/cm²", "family": "thinner and thicker dipole layers between amorphous silica and largely crystalline hafnia", "design": {"dopant": "Ca", "codopant": null, "share": 50, "cations": 4}, "added_cations_1e14_per_cm2": {"Ca": 3.63}, "method": "Learned potentials made this structure. NEP89 quenched the two films, and PET-MAD relaxed them, and then, with every mass set to 25 u, melted the middle of the stack at 5000 K, held it at 3200 K for 4.5 ps, cooled it to 1400 K in 9 ps and then to 100 K, and relaxed it. r²SCAN at 500 eV (PAW, Γ point, dipole correction) then relaxed it for up to 12 steps, towards 0.12 eV/Å. Atoms tagged 0 stayed where the potentials put them, and those tagged 2 moved as one body. The undoped stacks' and crystalline oxides' values were calculated beforehand in the DFT code, with the same PAW files. A threshold shift is the vacuum step of a blank, which is the same stack with a layer of HfO₂, less this stack's. The blank's layer has as many cations as this one. What HSE06 adds to the blank is taken from a blank with eight. No cell was tested for whether bonds still join the silica to the hafnia.", "check_against_measurements": "At this dose the method failed its check. With La, Al and Y, mean shifts from the blank were 0.165 V off, where predicting no shift gives 0.166, though the three came out in the measured order. From the stack with no layer, which wasn't the check's zero, they were 0.05 V off. The measured values were interpolated or scaled from other doses, and the other elements and quantities are unchecked at this one. No measured shift was compared for Ca.", "limits": "There is no silicon channel, gate metal or fixed charge, and the layer was put at the interface by hand. The potentials have no explicit long-range electrostatics. PET-MAD's energies favour large dipoles more than r²SCAN's do, so it probably exaggerates differences between layers. The slab's free faces can set its gap. The melt's height is fixed by an assumed volume for each oxide, which the added thickness mostly repeats.", "note": "This is one small glass. Its step scatters from glass to glass by 0.6 to 1.2 V, depending on the layer, so only the mean of many is a prediction. A state's shares are as the DFT code divides it among the atoms, and another division would give other shares.", "zero_of_the_shifts": "The blank only adds HfO₂ to HfO₂, which should shift nothing, yet its vacuum step lies 0.21 ± 0.05 V from that of the stack with no layer, for an unknown cause. So the zero of these shifts is unsure by about that much, and those from the blank were mostly more negative than the measured ones.", "threshold_shift_of_all_cells_V": {"mean": -0.455, "standard_error": 0.08, "cells": 128, "mean_from_the_stack_with_no_layer": -0.241}, "r2SCAN": {"vacuum_step_hafnia_less_silica_eV": -1.287, "slab_gap_eV": 4.077, "highest_filled_state_shares": {"O": 0.94, "Si": 0.04, "Hf": 0.01, "Ca": 0.02}, "lowest_empty_state_shares": {"O": 0.4, "Si": 0.0, "Hf": 0.6, "Ca": 0.0}, "threshold_shift_V": 0.609, "largest_force_left_eV_per_angstrom": 0.076, "dopants": {"Ca": {"effective_coordination_number": 4.1, "oxygen_bond_angstrom": 2.292, "share_of_its_oxygens_on_Si": 0.38, "share_of_its_oxygens_on_Hf": 0.69}}, "Si_O_Si_bridges": 45, "oxygens_on_one_Si": 6, "O_O_bonds": 0}, "structure_from_the_learned_potentials": {"cell_angstrom": [10.5, 10.5, 28.0], "elements": "O Si O Si O O O O O O Si O Si O O O O Si O Si O O O Si O O Si O O O O Si Si Si O O Si O Si O O O O O O O Si Si Si O Si O Si Si O Si O O O O Si O Si Si O O O O O O Si O O Hf O O O O O O O Hf O O Hf O O Hf Hf Hf Hf O O O O O Hf O O O O O Hf O Hf Hf Hf O Hf O Hf Hf O O O Hf O Hf Hf O O O O Hf O O O O O O Hf O O Hf O O Hf O O Hf Hf O O O Ca Ca O Ca O Ca O O", "tags": "10001100010110110101101110011001111100011100111000100111100001000000010011211212221112221112221121211221212112211211211221221222211222112112221111111111", "positions_angstrom": [[3.474, 2.572, 11.852], [8.499, 0.38, 6.689], [6.005, 5.307, 8.282], [9.253, 5.872, 7.224], [7.864, 2.003, 12.096], [6.939, 3.835, 10.316], [2.183, 1.842, 8.47], [8.112, 10.235, 8.132], [0.698, 2.908, 6.55], [6.413, 8.974, 9.586], [9.8, 2.844, 7.397], [10.265, 6.088, 10.661], [1.001, 1.806, 9.547], [5.594, 0.103, 7.663], [1.873, 4.843, 11.837], [8.964, 0.198, 10.602], [1.512, 9.627, 8.139], [6.65, 8.517, 11.109], [10.091, 1.973, 8.733], [9.378, 7.281, 10.054], [4.171, 4.114, 9.964], [7.318, 10.379, 5.677], [6.602, 1.01, 10.003], [5.904, 2.97, 14.027], [7.006, 9.879, 12.094], [7.854, 5.862, 6.392], [1.434, 7.113, 6.375], [10.352, 9.789, 12.64], [2.992, 8.475, 10.069], [1.994, 0.681, 6.11], [9.397, 4.352, 7.763], [3.673, 1.179, 12.681], [10.343, 9.987, 11.059], [2.815, 3.736, 10.944], [2.822, 8.1, 12.712], [3.966, 10.363, 11.74], [5.011, 2.874, 6.474], [5.503, 6.865, 6.174], [4.252, 7.87, 6.182], [8.002, 7.554, 11.033], [1.212, 7.672, 18.58], [0.983, 0.531, 10.534], [9.069, 6.907, 8.488], [4.816, 9.271, 5.466], [10.308, 8.598, 10.204], [5.224, 8.001, 11.625], [7.743, 3.618, 11.774], [2.5, 8.381, 8.53], [2.096, 2.129, 6.866], [8.59, 2.023, 6.667], [3.684, 8.727, 11.564], [5.71, 4.23, 5.893], [5.738, 3.947, 9.158], [0.201, 5.255, 11.99], [9.26, 4.222, 11.987], [7.606, 0.687, 11.24], [1.418, 3.152, 10.31], [1.685, 7.072, 7.994], [0.053, 6.23, 6.256], [9.991, 10.393, 6.383], [1.025, 9.971, 6.608], [6.655, 3.986, 12.964], [6.66, 10.376, 8.845], [6.28, 5.552, 6.68], [3.852, 8.416, 7.649], [5.303, 1.534, 5.592], [3.381, 3.003, 6.44], [5.571, 2.79, 8.019], [1.128, 8.597, 5.78], [5.23, 1.528, 13.385], [5.718, 0.02, 6.04], [2.946, 6.941, 5.689], [1.159, 2.505, 18.75], [8.219, 9.37, 16.999], [6.411, 9.116, 20.714], [0.18, 6.109, 13.349], [1.214, 5.166, 18.886], [6.409, 3.869, 20.715], [0.811, 8.726, 15.208], [8.162, 3.543, 22.526], [8.161, 8.794, 22.527], [4.659, 4.983, 21.009], [2.564, 0.992, 13.768], [8.171, 10.4, 18.818], [9.965, 1.397, 18.295], [9.91, 9.117, 20.711], [1.168, 1.1, 22.474], [8.16, 10.232, 21.001], [1.172, 3.867, 17.239], [2.91, 1.331, 18.355], [6.417, 0.125, 14.677], [9.913, 1.142, 20.52], [4.662, 1.1, 22.473], [2.907, 3.87, 20.716], [2.799, 2.699, 16.812], [6.704, 8.052, 17.28], [4.661, 10.231, 21.002], [4.893, 2.491, 18.138], [1.158, 3.541, 22.534], [2.809, 5.264, 16.734], [5.023, 9.388, 15.124], [6.41, 6.393, 20.524], [2.91, 7.647, 22.106], [8.162, 5.607, 18.837], [2.91, 2.394, 22.101], [4.454, 4.028, 16.848], [9.91, 2.396, 22.102], [6.267, 5.027, 16.859], [1.17, 9.107, 17.15], [1.156, 8.794, 22.528], [1.16, 4.981, 21.008], [10.02, 6.388, 18.385], [4.689, 10.484, 18.821], [2.913, 1.147, 20.514], [10.032, 10.5, 16.818], [2.933, 6.583, 18.351], [4.656, 3.541, 22.53], [6.289, 6.368, 18.346], [4.599, 9.169, 17.108], [9.913, 3.866, 20.715], [8.153, 1.104, 22.471], [10.163, 5.227, 16.785], [1.166, 6.353, 22.478], [1.159, 10.233, 21.0], [9.567, 7.973, 17.283], [2.915, 6.397, 20.521], [2.909, 9.121, 20.719], [9.91, 6.392, 20.524], [8.162, 6.352, 22.479], [8.058, 9.534, 14.944], [6.486, 1.342, 18.464], [6.408, 1.143, 20.515], [4.661, 8.79, 22.527], [6.411, 7.644, 22.106], [8.115, 2.447, 18.232], [6.454, 0.216, 16.761], [9.91, 7.649, 22.103], [4.548, 5.163, 18.807], [4.625, 7.684, 18.567], [6.408, 2.395, 22.099], [8.162, 4.982, 21.006], [4.66, 6.35, 22.483], [1.151, 10.493, 18.847], [2.973, 7.912, 16.705], [8.306, 3.845, 16.444], [2.242, 7.083, 14.455], [2.864, 10.397, 16.956], [9.636, 8.058, 13.857], [10.263, 2.587, 16.591], [0.667, 0.412, 14.464], [6.992, 2.206, 14.983], [4.802, 3.739, 14.887]]}, "structure_after_r2SCAN": {"cell_angstrom": [10.5, 10.5, 28.0], "elements": "O Si O Si O O O O O O Si O Si O O O O Si O Si O O O Si O O Si O O O O Si Si Si O O Si O Si O O O O O O O Si Si Si O Si O Si Si O Si O O O O Si O Si Si O O O O O O Si O O Hf O O O O O O O Hf O O Hf O O Hf Hf Hf Hf O O O O O Hf O O O O O Hf O Hf Hf Hf O Hf O Hf Hf O O O Hf O Hf Hf O O O O Hf O O O O O O Hf O O Hf O O Hf O O Hf Hf O O O Ca Ca O Ca O Ca O O", "tags": "10001100010110110101101110011001111100011100111000100111100001000000010011211212221112221112221121211221212112211211211221221222211222112112221111111111", "positions_angstrom": [[3.47, 2.41, 11.633], [8.499, 0.38, 6.689], [6.005, 5.307, 8.282], [9.253, 5.872, 7.224], [8.006, 1.929, 12.005], [6.979, 3.789, 10.259], [2.183, 1.842, 8.47], [8.112, 10.235, 8.132], [0.698, 2.908, 6.55], [6.452, 8.947, 9.555], [9.8, 2.844, 7.397], [10.354, 6.041, 10.589], [0.998, 1.831, 9.538], [5.594, 0.103, 7.663], [1.963, 4.787, 11.827], [8.966, 0.068, 10.522], [1.512, 9.627, 8.139], [6.7, 8.438, 11.053], [10.091, 1.973, 8.733], [9.459, 7.252, 10.029], [4.202, 4.139, 9.951], [7.318, 10.379, 5.677], [6.602, 0.985, 10.013], [5.972, 2.756, 13.813], [7.033, 9.812, 12.049], [7.854, 5.862, 6.392], [1.434, 7.113, 6.375], [10.389, 9.79, 12.583], [3.002, 8.372, 10.047], [1.994, 0.681, 6.11], [9.397, 4.352, 7.763], [3.74, 1.058, 12.505], [10.385, 9.966, 11.011], [2.851, 3.696, 10.881], [2.883, 7.917, 12.632], [4.002, 10.212, 11.614], [5.011, 2.874, 6.474], [5.503, 6.865, 6.174], [4.252, 7.87, 6.182], [8.083, 7.516, 11.005], [1.257, 7.251, 18.239], [0.988, 0.558, 10.518], [9.069, 6.907, 8.488], [4.816, 9.271, 5.466], [10.408, 8.551, 10.195], [5.291, 7.876, 11.555], [7.833, 3.533, 11.668], [2.5, 8.381, 8.53], [2.096, 2.129, 6.866], [8.59, 2.023, 6.667], [3.735, 8.582, 11.512], [5.71, 4.23, 5.893], [5.738, 3.947, 9.158], [0.261, 5.137, 11.88], [9.357, 4.109, 11.817], [7.652, 0.618, 11.192], [1.401, 3.216, 10.243], [1.685, 7.072, 7.994], [0.053, 6.23, 6.256], [9.991, 10.393, 6.383], [1.025, 9.971, 6.608], [6.785, 3.866, 12.892], [6.66, 10.376, 8.845], [6.28, 5.552, 6.68], [3.852, 8.416, 7.649], [5.303, 1.534, 5.592], [3.381, 3.003, 6.44], [5.571, 2.79, 8.019], [1.128, 8.597, 5.78], [5.342, 1.37, 13.065], [5.718, 0.02, 6.04], [2.946, 6.941, 5.689], [1.212, 2.107, 18.39], [8.249, 8.984, 16.664], [6.471, 8.706, 20.345], [0.18, 5.928, 13.26], [1.275, 4.752, 18.524], [6.469, 3.46, 20.347], [0.886, 8.413, 14.925], [8.222, 3.134, 22.158], [8.221, 8.385, 22.158], [4.719, 4.574, 20.64], [2.7, 0.917, 13.655], [8.214, 10.008, 18.476], [10.021, 1.003, 17.955], [9.97, 8.708, 20.342], [1.228, 0.691, 22.105], [8.22, 9.822, 20.632], [1.238, 3.462, 16.876], [2.982, 0.934, 17.998], [6.453, -0.173, 14.361], [9.973, 0.733, 20.151], [4.722, 0.691, 22.104], [2.967, 3.461, 20.347], [2.871, 2.307, 16.475], [6.73, 7.662, 16.912], [4.722, 9.821, 20.633], [4.953, 2.098, 17.801], [1.218, 3.131, 22.165], [2.856, 4.883, 16.379], [5.065, 9.097, 14.774], [6.47, 5.984, 20.156], [2.97, 7.237, 21.737], [8.218, 5.186, 18.457], [2.97, 1.984, 21.732], [4.498, 3.652, 16.536], [9.971, 1.987, 21.733], [6.319, 4.647, 16.504], [1.219, 8.71, 16.844], [1.216, 8.384, 22.159], [1.22, 4.572, 20.64], [10.072, 5.978, 18.019], [4.74, 10.086, 18.456], [2.973, 0.738, 20.145], [10.066, 10.102, 16.505], [2.985, 6.189, 18.004], [4.716, 3.132, 22.161], [6.349, 5.978, 17.982], [4.663, 8.782, 16.762], [9.973, 3.456, 20.346], [8.213, 0.694, 22.102], [10.241, 4.826, 16.425], [1.226, 5.944, 22.109], [1.219, 9.824, 20.632], [9.585, 7.569, 16.955], [2.975, 5.987, 20.153], [2.969, 8.712, 20.35], [9.97, 5.983, 20.155], [8.222, 5.943, 22.111], [8.062, 9.197, 14.643], [6.555, 0.969, 18.116], [6.468, 0.734, 20.146], [4.722, 8.381, 22.158], [6.471, 7.235, 21.737], [8.194, 2.058, 17.891], [6.505, -0.162, 16.446], [9.971, 7.24, 21.734], [4.606, 4.767, 18.442], [4.682, 7.288, 18.22], [6.468, 1.986, 21.73], [8.222, 4.573, 20.638], [4.72, 5.941, 22.115], [1.213, 10.096, 18.5], [3.026, 7.536, 16.384], [8.37, 3.493, 16.139], [2.256, 6.69, 14.225], [2.902, 10.023, 16.596], [9.7, 7.919, 13.593], [10.35, 2.163, 16.204], [0.844, 0.243, 14.414], [6.987, 1.944, 14.803], [4.772, 3.476, 14.56]]}, "run_times": ["melt and quench of 2 cells with the learned potential PET-MAD, 64 runs (152 atoms): 1,801 to 5,402 s each on 4 vCPUs (AMD EPYC, Intel Xeon).", "r²SCAN relaxation, 128 runs (152 atoms): 85 to 883 s each on 16 vCPUs (AMD EPYC, Intel Xeon).", "HSE06 single point, 4 runs (152 atoms): 352 to 643 s each on 16 vCPUs (AMD EPYC, Intel Xeon)."]}